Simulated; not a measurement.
{"formula": "PrTaO4", "space_group": "P2_1/c", "property": "large polarons", "method": {"name": "r²SCAN, by Fröhlich's model and Feynman's solution of it, from the band masses, the Born charges and the vibrations at Γ", "program": "our DFT code", "known_error": "In our tests on six simple semiconductors and halides, the electrons' coupling lay within 20% of the value that follows from measurements in five (listed by Devreese, arXiv:cond-mat/0004497) and was half of it in CuCl (whose measured phonon we took from memory), and holes, edges of d or f bands and compounds of Pb, Bi or Po weren't tested; none of those tests used our PAW files with 4f in the core."}, "notes": ["Spin–orbit coupling is left out. Where an edge is made of the levels of Ta, other than s levels, it can change that carrier's mass severalfold, and the other values change with the mass.", "With 4f held in the core, the band edges are those of the other electrons, and the real crystal may have a 4f level between them.", "Masses are in electron masses, at the polar phonons' energy from each band edge, and α is the Fröhlich coupling. The model leaves out short-range forces, which can trap a carrier whatever its α.", "Here k is in the reciprocal vectors of the cell that is given.", "The remaining notes are on the crystal's structure and ground state.", "A real form can lie above another if it is made at high pressure or temperature. DFT can also misrank two forms, as r²SCAN puts rutile above anatase, and hcp Co above bcc.", "Pr is calculated as trivalent, with its 4f electrons held in the core, so their moment and levels are left out. Its PAW file is pslibrary's, regenerated with an added f projector that was set by agreement with VASP.", "Pr's filled 4f level can really lie above the anions' bands, and narrow the gap greatly.", "The gap in r²SCAN is usually too narrow, unless a real 4f level lies inside it.", "The ground state's values with spin–orbit coupling are our DFT code's without it, plus the changes that VASP finds in r²SCAN, since our DFT code can't add it with our PAW files that hold 4f electrons in the core."], "caution": "The crystal's structure or ground state is in some doubt; see the notes after the results.", "values": {"electron_frohlich_coupling": null, "electron_polaron_binding_meV": null, "electron_polaron_mass_m_e": null, "hole_frohlich_coupling": 4.76, "hole_polaron_binding_meV": 356, "hole_polaron_mass_m_e": null, "mean_longitudinal_polar_phonon_meV": 70}, "structure": {"cell": {"a": 7.638, "b": 5.536, "c": 7.766, "beta": 100.51}, "sites": [["Pr", "4e", 0.1544, 0.2236, 0.4008], ["Ta", "4e", 0.334, 0.7324, 0.195], ["O", "4e", 0.1176, 0.5161, 0.17], ["O", "4e", 0.1684, 0.5107, 0.6321], ["O", "4e", 0.3336, 0.6562, 0.9457], ["O", "4e", 0.443, 0.0896, 0.7946]], "relaxed_in": "r²SCAN", "starting_structure": "a calculated one from the Materials Project"}, "ground_state": {"method": "r²SCAN", "program": "our DFT code", "energy_above_hull_meV_per_atom": 14, "magnetic_order_without_4f_moments": "none"}, "notes_on_the_results": {"notes": ["ε∞ is 4.67 and ε₀ is 45.4, and 1/ε∞ − 1/ε₀, as a mean over directions, is 0.189. The longitudinal polar modes that screen most lie between 33 and 93 meV.", "Electrons, at the zone-boundary point k = (0.5, 0.5, 0): the conductivity mass is 1.4, and α uses ⟨√m⟩² = 1.6, over 2 bands. Summed over the polar modes, α is 3.40, and with a mean phonon of 70 meV the length √(ħ/2mω) is 5.8 Å. The polaron is bound by 250 meV, and its mass is 3.7. With the band's anisotropy, the coupling adds to the polaron's mass, to first order, as α = 4.63 would in a round band. The bands' mixing, which is left out, would make the polaron heavier. By direction and band, the masses run from about 0.54 to 6.8 or more, so one mass stands for them only roughly. So heavy a carrier, with so short a length, may really be a small polaron, which this model doesn't describe. None of these numbers for the electrons counts as a value, since in r²SCAN another valley at Γ, or a flat stretch of the band, lies within 0.05 eV of their edge, and the model leaves that out.", "Holes, at a point near k = (0.24, 0, −0.32): the conductivity mass is 4.3, and α uses ⟨√m⟩² = 3.0. Summed over the polar modes, α is 4.76, and with a mean phonon of 70 meV the length √(ħ/2mω) is 4.3 Å. The polaron is bound by 356 meV, and its mass is 17. With the band's anisotropy, the coupling adds to the polaron's mass, to first order, as α = 5.26 would in a round band. By direction and band, the masses run from about 2.0 to 9.9 or more, so one mass stands for them only roughly. So heavy a carrier, with so short a length, may really be a small polaron, which this model doesn't describe. Many carriers would lie further from the edge than the band was followed, so the conductivity mass and the polaron's mass are rough. The band is no ellipsoid, and by a rough estimate its warping could change the polaron's mass by over a fifth. So the polaron's mass counts as no value. Another valley at a point near k = (0.08, 0.42, 0.04), 0.05 eV further from the gap, is left out.", "Each band within 0.12 eV of an edge is calculated out to 0.4 Å⁻¹ from it, and interpolated smoothly between the calculated directions. The conductivity mass is from the carriers' mean squared speed in those bands, by Boltzmann's weights. Their kT is set to two fifths of the phonons' energy, so that a parabolic band's current would be carried at that energy.", "For the coupling and the range of masses, a band is taken as a parabola in each direction, which understates α and the polaron's mass where it flattens further out. Where it doesn't reach the phonons' energy, the parabola is fitted where it comes nearest to that, and is rough. In the coupling, a split-off band counts by its Boltzmann factor at 300 K, or is left out if it's over 0.04 eV away and flat in some direction. A polaron's mass is the conductivity mass times the factor that Feynman's whole solution gives for the ellipsoid that best fits its band.", "The remaining notes are on the crystal's structure and ground state.", "The crystal lies 14 meV per atom above another structure of this formula, one built by analogy with a form of NdTaO₄, in space group P2/c."]}, "run_times": {"this_property": ["Our DFT code, r²SCAN DFPT Γ-point phonons, permittivity and Born charges with their ground state (24 atoms, 32 k-points, 256-point k-mesh for the field's response in a reduced basis): 16 min on 16 vCPUs (AMD EPYC).", "Our DFT code, r²SCAN single point with band energies, 2 runs (24 atoms, 32 k-points): 19 s (bands at 197 k-points) and 20 s (bands at 105 k-points) on 16 vCPUs (AMD EPYC).", "Our DFT code, r²SCAN single point with band energies, 6 runs (24 atoms, 32 k-points): from 12 s (bands at 1 k-point) to 20 s (bands at 5 k-points) on 4 vCPUs (AMD EPYC), summing to 94 s.", "Together these used 4.5 vCPU-hours."]}}